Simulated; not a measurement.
{"material": "amorphous Al₀.₉In₀.₁O₁.₅ on GaN", "family": "amorphous insulators on GaN and silicon carbide", "design": {"channel": "GaN", "host": "Al", "guest": "In", "share": 0.1, "nitrogen": 0}, "what": "one periodic stack of amorphous Al₀.₉In₀.₁O₁.₅ and GaN(0001), with two interfaces", "formula": "Al45Ga120In5H18N120O84", "method": "Quenched from the melt with the learned potential PET-MAD, and partly relaxed in r²SCAN with the channel's inner planes held. The barriers use this stack's line-up, HSE06 edges for the channel, and dielectric-dependent PBE0 edges for the vibrating glass. The channel is two mirrored halves, whose backs are capped with hydrogen and face each other across a gap.", "check_against_measurements": {"summary": "Barriers for holes were compared with 18 photoemission values from three groups, mostly of simple oxides on GaN. A change of insulator within one group's values was 0.63 eV off, against 1.03 eV for predicting no change, but among the metal oxides alone it was hardly better than predicting no change. Barriers for electrons failed the same check (1.6 eV off, no better than no change), and oxynitrides, the interface's own dipole and the other properties are unchecked.", "properties": {"barrier for holes": {"bar": "missed, with an error in a change of 0.63 eV, where 0.5 was allowed and predicting no change gives 1.03", "least_change_taken_as_resolved": "0.65 eV"}}, "failed": {"barrier for electrons": "an error in a change of 1.63 eV, against a bar of 0.50 and 1.60 for predicting no change"}}, "known_limit": "Against 12 measured cases on GaN and SiC, ten of this method's conduction edges were within about 0.8 eV, as often high as low. MgO's was about 3 eV too low, and that of an oxide of Al and Ti 1.5 eV too high. So a change in the barrier for electrons between insulators was no better than predicting none.", "caveats": ["By our own rule, a cell is partly crystallised if its cations' strongest Bragg peak is over half a perfect crystal's. Glassy ones have 0.15 to 0.4 of it, and some lie between.", "The hybrid's gaps of these glasses can miss those of real films by about 2 eV either way. Silica's is 9.9 eV against a measured 8.9 (Afanas'ev and Stesmans, 2000), and MgO's barriers on GaN are 2.3 eV for holes and 0.1 for electrons, against a measured 1.2 and 2.8 (Supardan and colleagues, 2019)."], "against_photoemission": "This very pair wasn't compared. In the check's Al₂O₃ on GaN, the insulator's conduction edge over the channel's valence edge is 0.13 eV above the median of 3 series of measurements (whose values span 0.8 eV), and the barrier for holes is within 0.1 eV of the median of 2 series of measurements (whose values span 0.8 eV). This design may miss by another amount.", "quench_ps": 13.8, "partly_crystallised": false, "strongest_bragg_peak_of_the_cations": 0.205, "barriers_ev": {"electrons": 0.76, "holes": 2.137}, "r2scan_gap_at_one_k_point_ev": 2.316, "largest_force_left_ev_angstrom": 0.118, "structure_from_learned_potential": {"lattice_angstrom": [[9.567, 5.524, 0.0], [-9.567, 5.524, 0.0], [0.0, 0.0, 46.088]], "sites_fractional": [["Ga", 0.0025, 0.4975, 0.6069], ["Ga", 0.1704, 0.8359, 0.6092], ["Ga", 0.0042, 0.0052, 0.6094], ["Ga", 0.1675, 0.3338, 0.6074], ["Ga", 0.3367, 0.6707, 0.6103], ["Ga", 0.3281, 0.1647, 0.6084], ["Ga", 0.5001, 0.503, 0.6083], ["Ga", 0.6676, 0.8358, 0.6091], ["Ga", 0.5035, 0.0093, 0.6087], ["Ga", 0.6715, 0.3441, 0.6083], ["Ga", 0.8344, 0.6705, 0.6074], ["Ga", 0.838, 0.1725, 0.6099], ["N", 0.1691, 0.669, 0.5952], ["N", 0.3355, 0.0013, 0.5945], ["N", 0.1666, 0.1676, 0.5935], ["N", 0.3332, 0.5037, 0.5949], ["N", 0.5035, 0.8403, 0.5961], ["N", 0.4988, 0.3325, 0.5955], ["N", 0.6678, 0.6705, 0.5941], ["N", 0.8348, 0.0036, 0.5959], ["N", 0.6711, 0.1742, 0.5955], ["N", 0.8381, 0.5061, 0.5943], ["N", 0.0039, 0.8372, 0.5956], ["N", 0.0006, 0.3317, 0.5932], ["Ga", 0.1675, 0.6674, 0.5528], ["Ga", 0.3336, 1.0, 0.5524], ["Ga", 0.1663, 0.1664, 0.552], ["Ga", 0.3331, 0.5007, 0.5526], ["Ga", 0.5004, 0.834, 0.553], ["Ga", 0.4995, 0.3328, 0.5528], ["Ga", 0.6666, 0.6674, 0.5522], ["Ga", 0.8338, 0.0008, 0.5531], ["Ga", 0.6676, 0.1676, 0.5529], ["Ga", 0.8342, 0.5009, 0.552], ["Ga", 0.0012, 0.8343, 0.5528], ["Ga", 0.9998, 0.3324, 0.5518], ["N", 0.0, 0.5, 0.5385], ["N", 0.1667, 0.8333, 0.5385], ["N", 0.0, 0.0, 0.5385], ["N", 0.1667, 0.3333, 0.5385], ["N", 0.3333, 0.6667, 0.5385], ["N", 0.3333, 0.1667, 0.5385], ["N", 0.5, 0.5, 0.5385], ["N", 0.6667, 0.8333, 0.5385], ["N", 0.5, 0.0, 0.5385], ["N", 0.6667, 0.3333, 0.5385], ["N", 0.8333, 0.6667, 0.5385], ["N", 0.8333, 0.1667, 0.5385], ["Ga", 0.0, 0.5, 0.4961], ["Ga", 0.1667, 0.8333, 0.4961], ["Ga", 0.0, 0.0, 0.4961], ["Ga", 0.1667, 0.3333, 0.4961], ["Ga", 0.3333, 0.6667, 0.4961], ["Ga", 0.3333, 0.1667, 0.4961], ["Ga", 0.5, 0.5, 0.4961], ["Ga", 0.6667, 0.8333, 0.4961], ["Ga", 0.5, 0.0, 0.4961], ["Ga", 0.6667, 0.3333, 0.4961], ["Ga", 0.8333, 0.6667, 0.4961], ["Ga", 0.8333, 0.1667, 0.4961], ["N", 0.1667, 0.6667, 0.4822], ["N", 0.3333, 1.0, 0.4822], ["N", 0.1667, 0.1667, 0.4822], ["N", 0.3333, 0.5, 0.4822], ["N", 0.5, 0.8333, 0.4822], ["N", 0.5, 0.3333, 0.4822], ["N", 0.6667, 0.6667, 0.4822], ["N", 0.8333, 1.0, 0.4822], ["N", 0.6667, 0.1667, 0.4822], ["N", 0.8333, 0.5, 0.4822], ["N", 0.0, 0.8333, 0.4822], ["N", 1.0, 0.3333, 0.4822], ["Ga", 0.1667, 0.6667, 0.4397], ["Ga", 0.3333, 1.0, 0.4397], ["Ga", 0.1667, 0.1667, 0.4397], ["Ga", 0.3333, 0.5, 0.4397], ["Ga", 0.5, 0.8333, 0.4397], ["Ga", 0.5, 0.3333, 0.4397], ["Ga", 0.6667, 0.6667, 0.4397], ["Ga", 0.8333, 1.0, 0.4397], ["Ga", 0.6667, 0.1667, 0.4397], ["Ga", 0.8333, 0.5, 0.4397], ["Ga", 0.0, 0.8333, 0.4397], ["Ga", 1.0, 0.3333, 0.4397], ["N", 0.0, 0.5, 0.4258], ["N", 0.1667, 0.8333, 0.4258], ["N", 0.0, 0.0, 0.4258], ["N", 0.1667, 0.3333, 0.4258], ["N", 0.3333, 0.6667, 0.4258], ["N", 0.3333, 0.1667, 0.4258], ["N", 0.5, 0.5, 0.4258], ["N", 0.6667, 0.8333, 0.4258], ["N", 0.5, 0.0, 0.4258], ["N", 0.6667, 0.3333, 0.4258], ["N", 0.8333, 0.6667, 0.4258], ["N", 0.8333, 0.1667, 0.4258], ["Ga", 0.0, 0.5, 0.3834], ["Ga", 0.1667, 0.8333, 0.3834], ["Ga", 0.0, 0.0, 0.3834], ["Ga", 0.1667, 0.3333, 0.3834], ["Ga", 0.3333, 0.6667, 0.3834], ["Ga", 0.3333, 0.1667, 0.3834], ["Ga", 0.5, 0.5, 0.3834], ["Ga", 0.6667, 0.8333, 0.3834], ["Ga", 0.5, 0.0, 0.3834], ["Ga", 0.6667, 0.3333, 0.3834], ["Ga", 0.8333, 0.6667, 0.3834], ["Ga", 0.8333, 0.1667, 0.3834], ["N", 0.1667, 0.6667, 0.3695], ["N", 0.3333, 1.0, 0.3695], ["N", 0.1667, 0.1667, 0.3695], ["N", 0.3333, 0.5, 0.3695], ["N", 0.5, 0.8333, 0.3695], ["N", 0.5, 0.3333, 0.3695], ["N", 0.6667, 0.6667, 0.3695], ["N", 0.8333, 1.0, 0.3695], ["N", 0.6667, 0.1667, 0.3695], ["N", 0.8333, 0.5, 0.3695], ["N", 0.0, 0.8333, 0.3695], ["N", 1.0, 0.3333, 0.3695], ["H", 0.3333, 1.0, 0.3474], ["H", 0.1667, 0.1667, 0.3474], ["H", 0.3333, 0.5, 0.3474], ["H", 0.5, 0.8333, 0.3474], ["H", 0.6667, 0.6667, 0.3474], ["H", 0.6667, 0.1667, 0.3474], ["H", 0.8333, 0.5, 0.3474], ["H", 0.0, 0.8333, 0.3474], ["H", 1.0, 0.3333, 0.3474], ["Ga", 0.006, 0.5003, 0.0025], ["Ga", 0.1635, 0.8255, 0.9978], ["Ga", 0.0028, 0.0022, 0.999], ["Ga", 0.1657, 0.3309, 0.0001], ["Ga", 0.3366, 0.6664, 0.0008], ["Ga", 0.3361, 0.1701, 0.0014], ["Ga", 0.5047, 0.496, 0.9988], ["Ga", 0.6744, 0.8355, 0.0016], ["Ga", 0.5046, 0.9947, 0.9993], ["Ga", 0.6667, 0.3278, 0.9991], ["Ga", 0.8388, 0.6691, 0.0007], ["Ga", 0.8395, 0.172, 0.0012], ["N", 0.172, 0.6685, 0.0154], ["N", 0.335, 0.9973, 0.0109], ["N", 0.1674, 0.1651, 0.0145], ["N", 0.3371, 0.4973, 0.0123], ["N", 0.505, 0.8313, 0.0145], ["N", 0.5057, 0.3333, 0.0147], ["N", 0.6679, 0.6643, 0.0138], ["N", 0.839, 0.0045, 0.0142], ["N", 0.6677, 0.1636, 0.0139], ["N", 0.8335, 0.4968, 0.0129], ["N", 0.0052, 0.838, 0.0138], ["N", 0.0032, 0.3327, 0.0159], ["Ga", 0.1677, 0.6676, 0.0568], ["Ga", 0.3331, 0.9988, 0.0552], ["Ga", 0.1661, 0.1661, 0.0564], ["Ga", 0.3339, 0.4994, 0.0556], ["Ga", 0.5006, 0.8332, 0.0565], ["Ga", 0.5013, 0.3339, 0.0565], ["Ga", 0.6665, 0.6659, 0.0562], ["Ga", 0.8348, 0.001, 0.0565], ["Ga", 0.6667, 0.1664, 0.0562], ["Ga", 0.8328, 0.4992, 0.0559], ["Ga", 0.0014, 0.8347, 0.056], ["Ga", 0.0006, 0.333, 0.0572], ["N", 0.0, 0.5, 0.0702], ["N", 0.1667, 0.8333, 0.0702], ["N", 0.0, 0.0, 0.0702], ["N", 0.1667, 0.3333, 0.0702], ["N", 0.3333, 0.6667, 0.0702], ["N", 0.3333, 0.1667, 0.0702], ["N", 0.5, 0.5, 0.0702], ["N", 0.6667, 0.8333, 0.0702], ["N", 0.5, 0.0, 0.0702], ["N", 0.6667, 0.3333, 0.0702], ["N", 0.8333, 0.6667, 0.0702], ["N", 0.8333, 0.1667, 0.0702], ["Ga", 0.0, 0.5, 0.1127], ["Ga", 0.1667, 0.8333, 0.1127], ["Ga", 0.0, 0.0, 0.1127], ["Ga", 0.1667, 0.3333, 0.1127], ["Ga", 0.3333, 0.6667, 0.1127], ["Ga", 0.3333, 0.1667, 0.1127], ["Ga", 0.5, 0.5, 0.1127], ["Ga", 0.6667, 0.8333, 0.1127], ["Ga", 0.5, 0.0, 0.1127], ["Ga", 0.6667, 0.3333, 0.1127], ["Ga", 0.8333, 0.6667, 0.1127], ["Ga", 0.8333, 0.1667, 0.1127], ["N", 0.1667, 0.6667, 0.1266], ["N", 0.3333, 1.0, 0.1266], ["N", 0.1667, 0.1667, 0.1266], ["N", 0.3333, 0.5, 0.1266], ["N", 0.5, 0.8333, 0.1266], ["N", 0.5, 0.3333, 0.1266], ["N", 0.6667, 0.6667, 0.1266], ["N", 0.8333, 1.0, 0.1266], ["N", 0.6667, 0.1667, 0.1266], ["N", 0.8333, 0.5, 0.1266], ["N", 0.0, 0.8333, 0.1266], ["N", 1.0, 0.3333, 0.1266], ["Ga", 0.1667, 0.6667, 0.1691], ["Ga", 0.3333, 1.0, 0.1691], ["Ga", 0.1667, 0.1667, 0.1691], ["Ga", 0.3333, 0.5, 0.1691], ["Ga", 0.5, 0.8333, 0.1691], ["Ga", 0.5, 0.3333, 0.1691], ["Ga", 0.6667, 0.6667, 0.1691], ["Ga", 0.8333, 1.0, 0.1691], ["Ga", 0.6667, 0.1667, 0.1691], ["Ga", 0.8333, 0.5, 0.1691], ["Ga", 0.0, 0.8333, 0.1691], ["Ga", 1.0, 0.3333, 0.1691], ["N", 0.0, 0.5, 0.1829], ["N", 0.1667, 0.8333, 0.1829], ["N", 0.0, 0.0, 0.1829], ["N", 0.1667, 0.3333, 0.1829], ["N", 0.3333, 0.6667, 0.1829], ["N", 0.3333, 0.1667, 0.1829], ["N", 0.5, 0.5, 0.1829], ["N", 0.6667, 0.8333, 0.1829], ["N", 0.5, 0.0, 0.1829], ["N", 0.6667, 0.3333, 0.1829], ["N", 0.8333, 0.6667, 0.1829], ["N", 0.8333, 0.1667, 0.1829], ["Ga", 0.0, 0.5, 0.2254], ["Ga", 0.1667, 0.8333, 0.2254], ["Ga", 0.0, 0.0, 0.2254], ["Ga", 0.1667, 0.3333, 0.2254], ["Ga", 0.3333, 0.6667, 0.2254], ["Ga", 0.3333, 0.1667, 0.2254], ["Ga", 0.5, 0.5, 0.2254], ["Ga", 0.6667, 0.8333, 0.2254], ["Ga", 0.5, 0.0, 0.2254], ["Ga", 0.6667, 0.3333, 0.2254], ["Ga", 0.8333, 0.6667, 0.2254], ["Ga", 0.8333, 0.1667, 0.2254], ["N", 0.1667, 0.6667, 0.2393], ["N", 0.3333, 1.0, 0.2393], ["N", 0.1667, 0.1667, 0.2393], ["N", 0.3333, 0.5, 0.2393], ["N", 0.5, 0.8333, 0.2393], ["N", 0.5, 0.3333, 0.2393], ["N", 0.6667, 0.6667, 0.2393], ["N", 0.8333, 1.0, 0.2393], ["N", 0.6667, 0.1667, 0.2393], ["N", 0.8333, 0.5, 0.2393], ["N", 0.0, 0.8333, 0.2393], ["N", 1.0, 0.3333, 0.2393], ["H", 0.3333, 1.0, 0.2614], ["H", 0.1667, 0.1667, 0.2614], ["H", 0.3333, 0.5, 0.2614], ["H", 0.5, 0.8333, 0.2614], ["H", 0.6667, 0.6667, 0.2614], ["H", 0.6667, 0.1667, 0.2614], ["H", 0.8333, 0.5, 0.2614], ["H", 0.0, 0.8333, 0.2614], ["H", 1.0, 0.3333, 0.2614], ["In", 0.6775, 0.6721, 0.937], ["Al", 0.1918, 0.618, 0.7692], ["O", 0.4744, 0.2697, 0.7372], ["In", 0.5125, 0.7777, 0.679], ["O", 0.9318, 0.5915, 0.6921], ["O", 0.6825, 0.8398, 0.6501], ["Al", 0.0198, 0.3298, 0.6675], ["Al", 0.1503, 0.8693, 0.766], ["O", 0.7494, 0.4858, 0.8039], ["O", 0.5427, 0.4897, 0.9583], ["O", 0.088, 0.0667, 0.8743], ["O", 0.4943, 0.0449, 0.7506], ["O", 0.8253, 0.6786, 0.648], ["In", 0.8391, 0.3914, 0.7757], ["Al", 0.1066, 0.1417, 0.8404], ["O", 0.129, 0.7724, 0.9595], ["Al", 0.772, 0.5291, 0.6716], ["Al", 0.753, 0.3999, 0.8389], ["O", 0.0093, 0.0361, 0.9577], ["O", 0.7458, 0.0313, 0.9176], ["O", 0.0313, 0.6046, 0.9178], ["Al", 0.7996, 0.6122, 0.874], ["Al", 0.9865, 0.8973, 0.8863], ["O", 0.9257, 0.0246, 0.743], ["O", 0.3404, 0.2359, 0.9641], ["O", 0.979, 0.9925, 0.8214], ["O", 0.1129, 0.4652, 0.8672], ["O", 0.0743, 0.8387, 0.907], ["O", 0.6537, 0.2307, 0.8562], ["O", 0.6745, 0.7005, 0.8706], ["O", 0.7751, 0.1964, 0.753], ["O", 0.0704, 0.2703, 0.8261], ["O", 0.3383, 0.0111, 0.7023], ["O", 0.8034, 0.6227, 0.9114], ["Al", 0.2759, 0.1786, 0.8888], ["O", 0.292, 0.2345, 0.8451], ["Al", 0.4569, 0.4463, 0.68], ["O", 0.2634, 0.7975, 0.7593], ["O", 0.7696, 0.7556, 0.808], ["O", 0.851, 0.887, 0.9087], ["Al", 0.369, 0.437, 0.7562], ["O", 0.3854, 0.5072, 0.8729], ["Al", 0.9707, 0.7073, 0.934], ["O", 0.1375, 0.2924, 0.6461], ["Al", 0.1805, 0.6486, 0.9414], ["O", 0.3449, 0.6941, 0.6498], ["O", 0.2976, 0.7325, 0.7065], ["In", 0.1418, 0.6515, 0.671], ["Al", 0.9428, 0.6138, 0.7298], ["O", 0.6823, 0.2261, 0.6993], ["O", 0.0212, 0.2052, 0.6928], ["O", 0.3456, 0.6957, 0.9614], ["O", 0.8893, 0.5094, 0.8651], ["O", 0.8541, 0.6963, 0.9619], ["Al", 0.6915, 0.8503, 0.8894], ["O", 0.8278, 0.8134, 0.6991], ["O", 0.0276, 0.2591, 0.7635], ["Al", 0.7908, 0.9288, 0.8224], ["Al", 0.9509, 0.8174, 0.8197], ["Al", 0.4322, 0.1475, 0.7666], ["O", 0.298, 0.3481, 0.7894], ["O", 0.9871, 0.9934, 0.65], ["Al", 0.069, 0.1923, 0.7284], ["O", 0.7151, 0.8515, 0.9624], ["O", 0.5572, 0.5234, 0.7603], ["Al", 0.676, 0.1453, 0.9429], ["Al", 0.8461, 0.9852, 0.9404], ["O", 0.025, 0.5492, 0.7538], ["Al", 0.3812, 0.8983, 0.7263], ["Al", 0.6575, 0.5764, 0.796], ["Al", 0.6123, 0.4406, 0.7326], ["O", 0.178, 0.4995, 0.9216], ["O", 0.7781, 0.4913, 0.744], ["Al", 0.1416, 0.1554, 0.6695], ["O", 0.8332, 0.2048, 0.65], ["Al", 0.4008, 0.3201, 0.8155], ["O", 0.2654, 0.1062, 0.646], ["Al", 0.2741, 0.5616, 0.7128], ["Al", 0.6409, 0.1093, 0.7268], ["Al", 0.9623, 0.9112, 0.722], ["Al", 0.5377, 0.5424, 0.8579], ["Al", 0.0487, 0.421, 0.8325], ["O", 0.6252, 0.4853, 0.6957], ["O", 0.512, 0.5065, 0.8196], ["O", 0.5451, 0.9859, 0.9597], ["O", 0.8459, 0.2003, 0.9605], ["Al", 0.3313, 0.0082, 0.6638], ["O", 0.2527, 0.0479, 0.7568], ["O", 0.7436, 0.9671, 0.858], ["O", 0.0198, 0.4759, 0.6456], ["O", 0.5087, 0.0631, 0.6491], ["Al", 0.4995, 0.321, 0.9433], ["O", 0.6482, 0.4649, 0.8586], ["Al", 0.0207, 0.3551, 0.9426], ["O", 0.0703, 0.8065, 0.7987], ["O", 0.4767, 0.2349, 0.7989], ["Al", 0.1406, 0.3425, 0.7916], ["O", 0.2354, 0.0793, 0.923], ["O", 0.1312, 0.3007, 0.9606], ["O", 0.3302, 0.2716, 0.686], ["O", 0.0127, 0.7958, 0.7388], ["O", 0.9158, 0.3167, 0.9077], ["O", 0.5071, 0.5154, 0.6465], ["O", 0.7021, 0.3709, 0.6489], ["O", 0.0448, 0.4965, 0.9647], ["Al", 0.303, 0.1593, 0.7184], ["In", 0.7633, 0.1518, 0.8808], ["Al", 0.8566, 0.1039, 0.7668], ["O", 0.3239, 0.8283, 0.9185], ["Al", 0.2587, 0.9409, 0.9098], ["O", 0.1182, 0.0557, 0.7066], ["O", 0.4282, 0.571, 0.6998], ["O", 0.2521, 0.2942, 0.7348], ["O", 0.5554, 0.9322, 0.7113], ["O", 0.1997, 0.8412, 0.6498], ["Al", 0.6802, 0.2073, 0.6629], ["Al", 0.9958, 0.4857, 0.8911], ["Al", 0.8362, 0.8382, 0.6627], ["O", 0.3501, 0.0594, 0.8792], ["O", 0.759, 0.0116, 0.7954], ["O", 0.6243, 0.2761, 0.9591], ["O", 0.2101, 0.2812, 0.9073], ["O", 0.9306, 0.7748, 0.8569], ["O", 0.1205, 0.4692, 0.6941], ["O", 0.8789, 0.3599, 0.8192], ["Al", 0.2381, 0.4436, 0.8928], ["O", 0.4736, 0.3016, 0.9049], ["O", 0.154, 0.5087, 0.801], ["Al", 0.1814, 0.1844, 0.9428], ["Al", 0.525, 0.1971, 0.8841], ["Al", 0.4649, 0.8283, 0.9372], ["O", 0.2908, 0.5482, 0.7514], ["O", 0.6056, 0.1457, 0.9091], ["O", 0.5546, 0.7627, 0.9154]]}, "structure_after_r2scan": {"lattice_angstrom": [[9.567, 5.524, 0.0], [-9.567, 5.524, 0.0], [0.0, 0.0, 46.088]], "sites_fractional": [["Ga", 0.9997, 0.4944, 0.6069], ["Ga", 0.1668, 0.8327, 0.6092], ["Ga", 0.0008, 0.002, 0.6094], ["Ga", 0.1643, 0.3305, 0.6076], ["Ga", 0.3335, 0.668, 0.6103], ["Ga", 0.325, 0.1616, 0.6085], ["Ga", 0.4966, 0.5001, 0.6084], ["Ga", 0.6645, 0.8333, 0.6089], ["Ga", 0.5, 0.0063, 0.6085], ["Ga", 0.6678, 0.341, 0.6083], ["Ga", 0.8308, 0.667, 0.6074], ["Ga", 0.8345, 0.17, 0.6098], ["N", 0.1663, 0.6665, 0.5951], ["N", 0.3321, 0.9985, 0.5944], ["N", 0.1637, 0.1646, 0.5936], ["N", 0.3299, 0.5009, 0.595], ["N", 0.5004, 0.8379, 0.596], ["N", 0.4958, 0.33, 0.5956], ["N", 0.6645, 0.6678, 0.5942], ["N", 0.832, 0.0015, 0.5959], ["N", 0.6679, 0.1718, 0.5955], ["N", 0.8351, 0.5031, 0.5944], ["N", 0.0005, 0.8341, 0.5955], ["N", 0.9979, 0.3288, 0.5933], ["Ga", 0.1672, 0.6671, 0.5528], ["Ga", 0.3331, 0.9997, 0.5524], ["Ga", 0.1661, 0.1663, 0.552], ["Ga", 0.3325, 0.5003, 0.5527], ["Ga", 0.5, 0.8339, 0.553], ["Ga", 0.4991, 0.3325, 0.5528], ["Ga", 0.6662, 0.667, 0.5522], ["Ga", 0.8334, 0.0007, 0.5531], ["Ga", 0.6673, 0.1674, 0.5528], ["Ga", 0.8338, 0.5005, 0.5521], ["Ga", 0.0007, 0.8339, 0.5528], ["Ga", 0.9996, 0.3321, 0.5518], ["N", 0.0, 0.5, 0.5385], ["N", 0.1667, 0.8333, 0.5385], ["N", 0.0, 0.0, 0.5385], ["N", 0.1667, 0.3333, 0.5385], ["N", 0.3333, 0.6667, 0.5385], ["N", 0.3333, 0.1667, 0.5385], ["N", 0.5, 0.5, 0.5385], ["N", 0.6667, 0.8333, 0.5385], ["N", 0.5, 0.0, 0.5385], ["N", 0.6667, 0.3333, 0.5385], ["N", 0.8333, 0.6667, 0.5385], ["N", 0.8333, 0.1667, 0.5385], ["Ga", 0.0, 0.5, 0.4961], ["Ga", 0.1667, 0.8333, 0.4961], ["Ga", 0.0, 0.0, 0.4961], ["Ga", 0.1667, 0.3333, 0.4961], ["Ga", 0.3333, 0.6667, 0.4961], ["Ga", 0.3333, 0.1667, 0.4961], ["Ga", 0.5, 0.5, 0.4961], ["Ga", 0.6667, 0.8333, 0.4961], ["Ga", 0.5, 0.0, 0.4961], ["Ga", 0.6667, 0.3333, 0.4961], ["Ga", 0.8333, 0.6667, 0.4961], ["Ga", 0.8333, 0.1667, 0.4961], ["N", 0.1667, 0.6667, 0.4822], ["N", 0.3333, 1.0, 0.4822], ["N", 0.1667, 0.1667, 0.4822], ["N", 0.3333, 0.5, 0.4822], ["N", 0.5, 0.8333, 0.4822], ["N", 0.5, 0.3333, 0.4822], ["N", 0.6667, 0.6667, 0.4822], ["N", 0.8333, 1.0, 0.4822], ["N", 0.6667, 0.1667, 0.4822], ["N", 0.8333, 0.5, 0.4822], ["N", 0.0, 0.8333, 0.4822], ["N", 1.0, 0.3333, 0.4822], ["Ga", 0.1667, 0.6667, 0.4397], ["Ga", 0.3333, 1.0, 0.4397], ["Ga", 0.1667, 0.1667, 0.4397], ["Ga", 0.3333, 0.5, 0.4397], ["Ga", 0.5, 0.8333, 0.4397], ["Ga", 0.5, 0.3333, 0.4397], ["Ga", 0.6667, 0.6667, 0.4397], ["Ga", 0.8333, 1.0, 0.4397], ["Ga", 0.6667, 0.1667, 0.4397], ["Ga", 0.8333, 0.5, 0.4397], ["Ga", 0.0, 0.8333, 0.4397], ["Ga", 1.0, 0.3333, 0.4397], ["N", 0.0, 0.5, 0.4258], ["N", 0.1667, 0.8333, 0.4258], ["N", 0.0, 0.0, 0.4258], ["N", 0.1667, 0.3333, 0.4258], ["N", 0.3333, 0.6667, 0.4258], ["N", 0.3333, 0.1667, 0.4258], ["N", 0.5, 0.5, 0.4258], ["N", 0.6667, 0.8333, 0.4258], ["N", 0.5, 0.0, 0.4258], ["N", 0.6667, 0.3333, 0.4258], ["N", 0.8333, 0.6667, 0.4258], ["N", 0.8333, 0.1667, 0.4258], ["Ga", 0.0, 0.5, 0.3834], ["Ga", 0.1667, 0.8333, 0.3834], ["Ga", 0.0, 0.0, 0.3834], ["Ga", 0.1667, 0.3333, 0.3834], ["Ga", 0.3333, 0.6667, 0.3834], ["Ga", 0.3333, 0.1667, 0.3834], ["Ga", 0.5, 0.5, 0.3834], ["Ga", 0.6667, 0.8333, 0.3834], ["Ga", 0.5, 0.0, 0.3834], ["Ga", 0.6667, 0.3333, 0.3834], ["Ga", 0.8333, 0.6667, 0.3834], ["Ga", 0.8333, 0.1667, 0.3834], ["N", 0.1667, 0.6667, 0.3695], ["N", 0.3333, 1.0, 0.3695], ["N", 0.1667, 0.1667, 0.3695], ["N", 0.3333, 0.5, 0.3695], ["N", 0.5, 0.8333, 0.3695], ["N", 0.5, 0.3333, 0.3695], ["N", 0.6667, 0.6667, 0.3695], ["N", 0.8333, 1.0, 0.3695], ["N", 0.6667, 0.1667, 0.3695], ["N", 0.8333, 0.5, 0.3695], ["N", 0.0, 0.8333, 0.3695], ["N", 1.0, 0.3333, 0.3695], ["H", 0.3333, 1.0, 0.3474], ["H", 0.1667, 0.1667, 0.3474], ["H", 0.3333, 0.5, 0.3474], ["H", 0.5, 0.8333, 0.3474], ["H", 0.6667, 0.6667, 0.3474], ["H", 0.6667, 0.1667, 0.3474], ["H", 0.8333, 0.5, 0.3474], ["H", 0.0, 0.8333, 0.3474], ["H", 1.0, 0.3333, 0.3474], ["Ga", 0.005, 0.5011, 0.0024], ["Ga", 0.1608, 0.8256, 0.9976], ["Ga", 0.9997, 0.0023, 0.999], ["Ga", 0.1632, 0.3309, 0.9998], ["Ga", 0.3344, 0.6674, 0.0005], ["Ga", 0.3331, 0.1697, 0.0014], ["Ga", 0.502, 0.4958, 0.9991], ["Ga", 0.6713, 0.8345, 0.0014], ["Ga", 0.5028, 0.9956, 0.9995], ["Ga", 0.6639, 0.3272, 0.9989], ["Ga", 0.8366, 0.6685, 0.0005], ["Ga", 0.8375, 0.1754, 0.0017], ["N", 0.1707, 0.6699, 0.0153], ["N", 0.3327, 0.9974, 0.0109], ["N", 0.1645, 0.165, 0.0144], ["N", 0.3348, 0.4979, 0.0121], ["N", 0.5031, 0.8316, 0.0144], ["N", 0.503, 0.3332, 0.0146], ["N", 0.6664, 0.6641, 0.0138], ["N", 0.8361, 0.0051, 0.0137], ["N", 0.6647, 0.1641, 0.0144], ["N", 0.832, 0.4968, 0.0128], ["N", 0.0025, 0.8378, 0.0136], ["N", 0.0032, 0.3346, 0.0162], ["Ga", 0.1675, 0.6678, 0.0567], ["Ga", 0.3328, 0.9988, 0.0551], ["Ga", 0.1656, 0.1662, 0.0564], ["Ga", 0.3335, 0.4995, 0.0555], ["Ga", 0.5004, 0.8332, 0.0565], ["Ga", 0.501, 0.3339, 0.0565], ["Ga", 0.6663, 0.6658, 0.0562], ["Ga", 0.8344, 0.0012, 0.0562], ["Ga", 0.6662, 0.1665, 0.0564], ["Ga", 0.8325, 0.499, 0.0558], ["Ga", 0.0011, 0.8347, 0.0559], ["Ga", 0.0007, 0.3334, 0.0573], ["N", 0.0, 0.5, 0.0702], ["N", 0.1667, 0.8333, 0.0702], ["N", 0.0, 0.0, 0.0702], ["N", 0.1667, 0.3333, 0.0702], ["N", 0.3333, 0.6667, 0.0702], ["N", 0.3333, 0.1667, 0.0702], ["N", 0.5, 0.5, 0.0702], ["N", 0.6667, 0.8333, 0.0702], ["N", 0.5, 0.0, 0.0702], ["N", 0.6667, 0.3333, 0.0702], ["N", 0.8333, 0.6667, 0.0702], ["N", 0.8333, 0.1667, 0.0702], ["Ga", 0.0, 0.5, 0.1127], ["Ga", 0.1667, 0.8333, 0.1127], ["Ga", 0.0, 0.0, 0.1127], ["Ga", 0.1667, 0.3333, 0.1127], ["Ga", 0.3333, 0.6667, 0.1127], ["Ga", 0.3333, 0.1667, 0.1127], ["Ga", 0.5, 0.5, 0.1127], ["Ga", 0.6667, 0.8333, 0.1127], ["Ga", 0.5, 0.0, 0.1127], ["Ga", 0.6667, 0.3333, 0.1127], ["Ga", 0.8333, 0.6667, 0.1127], ["Ga", 0.8333, 0.1667, 0.1127], ["N", 0.1667, 0.6667, 0.1266], ["N", 0.3333, 1.0, 0.1266], ["N", 0.1667, 0.1667, 0.1266], ["N", 0.3333, 0.5, 0.1266], ["N", 0.5, 0.8333, 0.1266], ["N", 0.5, 0.3333, 0.1266], ["N", 0.6667, 0.6667, 0.1266], ["N", 0.8333, 1.0, 0.1266], ["N", 0.6667, 0.1667, 0.1266], ["N", 0.8333, 0.5, 0.1266], ["N", 0.0, 0.8333, 0.1266], ["N", 1.0, 0.3333, 0.1266], ["Ga", 0.1667, 0.6667, 0.1691], ["Ga", 0.3333, 1.0, 0.1691], ["Ga", 0.1667, 0.1667, 0.1691], ["Ga", 0.3333, 0.5, 0.1691], ["Ga", 0.5, 0.8333, 0.1691], ["Ga", 0.5, 0.3333, 0.1691], ["Ga", 0.6667, 0.6667, 0.1691], ["Ga", 0.8333, 1.0, 0.1691], ["Ga", 0.6667, 0.1667, 0.1691], ["Ga", 0.8333, 0.5, 0.1691], ["Ga", 0.0, 0.8333, 0.1691], ["Ga", 1.0, 0.3333, 0.1691], ["N", 0.0, 0.5, 0.1829], ["N", 0.1667, 0.8333, 0.1829], ["N", 0.0, 0.0, 0.1829], ["N", 0.1667, 0.3333, 0.1829], ["N", 0.3333, 0.6667, 0.1829], ["N", 0.3333, 0.1667, 0.1829], ["N", 0.5, 0.5, 0.1829], ["N", 0.6667, 0.8333, 0.1829], ["N", 0.5, 0.0, 0.1829], ["N", 0.6667, 0.3333, 0.1829], ["N", 0.8333, 0.6667, 0.1829], ["N", 0.8333, 0.1667, 0.1829], ["Ga", 0.0, 0.5, 0.2254], ["Ga", 0.1667, 0.8333, 0.2254], ["Ga", 0.0, 0.0, 0.2254], ["Ga", 0.1667, 0.3333, 0.2254], ["Ga", 0.3333, 0.6667, 0.2254], ["Ga", 0.3333, 0.1667, 0.2254], ["Ga", 0.5, 0.5, 0.2254], ["Ga", 0.6667, 0.8333, 0.2254], ["Ga", 0.5, 0.0, 0.2254], ["Ga", 0.6667, 0.3333, 0.2254], ["Ga", 0.8333, 0.6667, 0.2254], ["Ga", 0.8333, 0.1667, 0.2254], ["N", 0.1667, 0.6667, 0.2393], ["N", 0.3333, 1.0, 0.2393], ["N", 0.1667, 0.1667, 0.2393], ["N", 0.3333, 0.5, 0.2393], ["N", 0.5, 0.8333, 0.2393], ["N", 0.5, 0.3333, 0.2393], ["N", 0.6667, 0.6667, 0.2393], ["N", 0.8333, 1.0, 0.2393], ["N", 0.6667, 0.1667, 0.2393], ["N", 0.8333, 0.5, 0.2393], ["N", 0.0, 0.8333, 0.2393], ["N", 1.0, 0.3333, 0.2393], ["H", 0.3333, 1.0, 0.2614], ["H", 0.1667, 0.1667, 0.2614], ["H", 0.3333, 0.5, 0.2614], ["H", 0.5, 0.8333, 0.2614], ["H", 0.6667, 0.6667, 0.2614], ["H", 0.6667, 0.1667, 0.2614], ["H", 0.8333, 0.5, 0.2614], ["H", 0.0, 0.8333, 0.2614], ["H", 1.0, 0.3333, 0.2614], ["In", 0.6696, 0.6636, 0.9368], ["Al", 0.1801, 0.6046, 0.7688], ["O", 0.4641, 0.2554, 0.7373], ["In", 0.5079, 0.768, 0.6789], ["O", 0.9216, 0.5809, 0.692], ["O", 0.6774, 0.8337, 0.6498], ["Al", 0.0127, 0.3211, 0.6675], ["Al", 0.1382, 0.8557, 0.7658], ["O", 0.7359, 0.4705, 0.804], ["O", 0.5322, 0.485, 0.9583], ["O", 0.0759, 0.0565, 0.8744], ["O", 0.4828, 0.0304, 0.7505], ["O", 0.8176, 0.671, 0.648], ["In", 0.8272, 0.3775, 0.7753], ["Al", 0.0934, 0.1299, 0.8404], ["O", 0.1235, 0.7711, 0.9592], ["Al", 0.7627, 0.5216, 0.6716], ["Al", 0.7419, 0.3857, 0.8387], ["O", 0.0008, 0.0308, 0.9574], ["O", 0.7563, 0.0491, 0.9218], ["O", 0.0255, 0.6008, 0.9174], ["Al", 0.7862, 0.5982, 0.8736], ["Al", 0.973, 0.8862, 0.8856], ["O", 0.9164, 0.0127, 0.7427], ["O", 0.3318, 0.2309, 0.964], ["O", 0.9654, 0.9797, 0.8216], ["O", 0.1035, 0.4581, 0.8668], ["O", 0.0642, 0.8346, 0.9069], ["O", 0.6472, 0.2184, 0.8568], ["O", 0.6607, 0.6802, 0.8696], ["O", 0.7629, 0.1828, 0.7527], ["O", 0.0567, 0.2578, 0.8261], ["O", 0.3293, 0.0003, 0.7021], ["O", 0.7954, 0.6157, 0.911], ["Al", 0.2655, 0.1711, 0.8886], ["O", 0.2791, 0.2244, 0.8452], ["Al", 0.448, 0.4361, 0.68], ["O", 0.2512, 0.7844, 0.7592], ["O", 0.7568, 0.7417, 0.8077], ["O", 0.8343, 0.8769, 0.9071], ["Al", 0.3562, 0.4231, 0.7564], ["O", 0.375, 0.4984, 0.873], ["Al", 0.9645, 0.7023, 0.9338], ["O", 0.13, 0.2835, 0.6461], ["Al", 0.1775, 0.6481, 0.9409], ["O", 0.3406, 0.6881, 0.6499], ["O", 0.2862, 0.7209, 0.7066], ["In", 0.1355, 0.6438, 0.6709], ["Al", 0.9312, 0.6008, 0.7297], ["O", 0.6707, 0.2144, 0.6994], ["O", 0.0127, 0.1953, 0.6926], ["O", 0.3436, 0.6977, 0.961], ["O", 0.8788, 0.5003, 0.8646], ["O", 0.8475, 0.6906, 0.9615], ["Al", 0.6747, 0.8276, 0.8864], ["O", 0.8169, 0.803, 0.6989], ["O", 0.0154, 0.2463, 0.7633], ["Al", 0.7772, 0.9156, 0.8217], ["Al", 0.9379, 0.8045, 0.8194], ["Al", 0.4197, 0.1319, 0.7666], ["O", 0.2841, 0.3351, 0.7894], ["O", 0.9815, 0.9854, 0.6498], ["Al", 0.059, 0.1808, 0.7282], ["O", 0.7063, 0.8414, 0.962], ["O", 0.5441, 0.5085, 0.7604], ["Al", 0.6768, 0.1475, 0.9432], ["Al", 0.838, 0.9712, 0.9397], ["O", 0.0134, 0.5357, 0.7535], ["Al", 0.37, 0.8859, 0.7261], ["Al", 0.6452, 0.5619, 0.7959], ["Al", 0.6006, 0.4268, 0.7326], ["O", 0.1738, 0.4974, 0.9213], ["O", 0.7668, 0.4801, 0.7442], ["Al", 0.1343, 0.1463, 0.6695], ["O", 0.827, 0.1992, 0.6501], ["Al", 0.3865, 0.3051, 0.8151], ["O", 0.2604, 0.0998, 0.646], ["Al", 0.2657, 0.5515, 0.7126], ["Al", 0.6289, 0.0958, 0.7265], ["Al", 0.9526, 0.8995, 0.7216], ["Al", 0.5225, 0.5221, 0.8576], ["Al", 0.037, 0.4101, 0.8323], ["O", 0.6154, 0.4737, 0.6958], ["O", 0.4998, 0.4906, 0.8195], ["O", 0.543, 0.9867, 0.96], ["O", 0.8425, 0.2237, 0.9627], ["Al", 0.3258, 0.0011, 0.6637], ["O", 0.241, 0.0339, 0.7563], ["O", 0.73, 0.9536, 0.8577], ["O", 0.0157, 0.4694, 0.6455], ["O", 0.5032, 0.0571, 0.649], ["Al", 0.4905, 0.3159, 0.9434], ["O", 0.6341, 0.4463, 0.8589], ["Al", 0.0137, 0.355, 0.943], ["O", 0.0583, 0.7953, 0.7985], ["O", 0.4597, 0.217, 0.799], ["Al", 0.1268, 0.3293, 0.7916], ["O", 0.2265, 0.0743, 0.9231], ["O", 0.1229, 0.2965, 0.9606], ["O", 0.3214, 0.2617, 0.6864], ["O", 0.0005, 0.7826, 0.7387], ["O", 0.91, 0.3154, 0.9077], ["O", 0.4995, 0.5058, 0.6467], ["O", 0.6955, 0.3643, 0.6491], ["O", 0.0491, 0.5011, 0.9649], ["Al", 0.2924, 0.1462, 0.7184], ["In", 0.7558, 0.1422, 0.8824], ["Al", 0.8447, 0.0905, 0.7662], ["O", 0.3158, 0.8263, 0.9185], ["Al", 0.2488, 0.9367, 0.9097], ["O", 0.1083, 0.0434, 0.7061], ["O", 0.4201, 0.5615, 0.6998], ["O", 0.2411, 0.2793, 0.7351], ["O", 0.5451, 0.9191, 0.7112], ["O", 0.1945, 0.8345, 0.6497], ["Al", 0.6737, 0.2008, 0.663], ["Al", 0.988, 0.4815, 0.8906], ["Al", 0.8299, 0.831, 0.6626], ["O", 0.3418, 0.0547, 0.8793], ["O", 0.7457, 0.996, 0.7944], ["O", 0.6164, 0.2749, 0.9592], ["O", 0.1986, 0.2737, 0.9069], ["O", 0.9174, 0.7623, 0.8567], ["O", 0.1124, 0.4592, 0.6939], ["O", 0.8677, 0.3478, 0.8189], ["Al", 0.2265, 0.4357, 0.8924], ["O", 0.4648, 0.2957, 0.9049], ["O", 0.1422, 0.4965, 0.8007], ["Al", 0.1728, 0.1804, 0.9426], ["Al", 0.5181, 0.1911, 0.8844], ["Al", 0.4605, 0.832, 0.9368], ["O", 0.2796, 0.5352, 0.7512], ["O", 0.5971, 0.1388, 0.9098], ["O", 0.5489, 0.7695, 0.9139]]}, "definitions": "The barrier for holes is the channel's valence edge less the insulator's, and that for electrons is the insulator's conduction edge less the channel's. By our own rule, the glass's valence edge passes over one filled level for every 20 anions, which in oxides usually puts it 0.2 to 0.7 eV under the highest, and with nitrogen can put it further. Its conduction edge passes over up to as many empty levels that are spread over fewer than ten atoms.", "run_times": ["r²SCAN and HSE06 on the channel's crystal (4 atoms): 11 s on 16 vCPUs (Intel Xeon).", "melt, quench and vibrations of the glass with PET-MAD, 6 runs (125 atoms): 2,133 to 3,824 s each on 4 vCPUs (AMD EPYC, Intel Xeon).", "r²SCAN relaxation of the glass in the DFT code, 6 runs (125 atoms): 81 to 755 s each on 16 vCPUs (AMD EPYC, Intel Xeon).", "levels of the glass in the DFT code, once with HSE06 and twice with dielectric-dependent PBE0, 6 runs (125 atoms): 150 to 313 s each on 16 vCPUs (AMD EPYC, Intel Xeon).", "melt and quench of the insulator on the channel with PET-MAD, 10 runs (302 atoms): 1,565 to 1,977 s each on 16 vCPUs (AMD EPYC).", "r²SCAN relaxation of the stack in the DFT code, 10 runs (392 atoms): 258 to 489 s each on 16 vCPUs (AMD EPYC, Intel Xeon)."]}